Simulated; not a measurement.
{"formula": "Ba6SnNb4O18", "space_group": "R-3m", "property": "point defect", "of": {"defect": "W on Nb's site", "site": ["Nb", "6c", 0, 0, 0.4492]}, "method": {"name": "r²SCAN supercell at one k-point, searched from several starting structures in PBEsol, relaxed in VASP, given its energies by single points in our DFT code, corrected for its size, and set against HSE06's band edges", "program": "VASP 6.6.1 for the supercells' structures, with our DFT code for their energies, our DFT code for the band edges and the permittivity, and pydefect 0.10.1 for the correction", "known_error": "Twenty donors' levels were 0.15 eV from measured ones on average, but the seven deeper than 0.1 eV were 0.4 off and the worst 1.4; formation energies were 0.5 eV off for Schottky and Frenkel pairs, nearly all in halides, and a like calculation of neutral oxygen vacancies was 0.8 eV off. All those tests but the oxygen vacancies' had VASP's energies for the supercells, and not our DFT code's. The cells weren't relaxed again in our DFT code, which would usually change the energies only slightly. A capture's relaxation and emission peak are more sensitive to that."}, "notes": ["Charges from +1 to −1 were calculated, in a supercell of 87 atoms whose images lie 10.1 Å apart. There, at one mean-value k-point, away from Γ, VASP relaxed eleven defect structures with PBEsol, and then, with r²SCAN, the best at each charge that the defect held. A relaxation stops, often at its first step in the second functional, once it is predicted to gain under 4 meV more in the first or 8 meV in the second, and that gain is counted. One that runs out of steps may have up to 50 meV left. The size correction (after Kumagai and Oba) uses a static permittivity of 20 to 37 by axis. Of two sites it is on the one that is lowest at a charge of +1, by 0.47 eV in PBEsol. Its other charges were started only there, and on another site its levels may differ.", "Only the nearest neighbours are listed, so longer bonds may be left out. In such a compound of Nb, HSE06's gap may be too wide as well as too narrow, and the levels' depths err with it. The edges' error also passes into the formation energies of charged states, and of those with a shallow or localised carrier.", "Spin–orbit coupling is left out, though it is strong in the 5d shell of W, so any level or spin that involves that shell is less sure.", "The remaining notes are on the crystal's structure and ground state.", "In a wide-gap oxide of Ti, V, Nb, Ta, Mo or W, the gap in r²SCAN is typically 0 to 15% below the measured edge of absorption, by our tests."], "caution": "Some of these results are doubtful; see the notes after them.", "structure": {"cell": {"a": 5.816, "c": 42.607}, "sites": [["Ba", "6c", 0, 0, 0.086], ["Ba", "6c", 0, 0, 0.1864], ["Ba", "6c", 0, 0, 0.3614], ["Sn", "3a", 0, 0, 0], ["Nb", "6c", 0, 0, 0.2762], ["Nb", "6c", 0, 0, 0.4492], ["O", "18h", 0.1635, 0.8365, 0.6944], ["O", "18h", 0.1636, 0.8364, 0.2521], ["O", "18h", 0.1634, 0.8366, 0.5313]], "relaxed_in": "r²SCAN", "starting_structure": "a calculated one from the Materials Cloud three-dimensional crystals database, as copied in the data set Massive Atomic Diversity"}, "values": {"host_band_gap_eV": 4.76, "stable_charges": [1, 0], "further_charges_may_be_stable": true, "transition_levels": [{"charges": "+1/0", "above_valence_band_eV": 4.03, "below_conduction_band_eV": 0.74, "kind": "electron localised at the defect"}], "formation_energy_with_fermi_level_at_valence_band_top_eV": {"+1": -3.27, "0": 0.76}, "formation_energy_with_fermi_level_in_mid_gap_eV": -0.89, "growth_for_these_energies": {"favours_the_defect": "most", "chemical_potentials_from_elements_at_0_K_eV": {"W": -1.96, "Nb": -3.9}, "in_equilibrium_with": ["elemental Sn", "solid Ba₃W₂O₉ from the Materials Project"]}, "unpaired_electrons": {"+1": 0, "0": 1}, "capture_of_a_carrier": {"charge_before": 0, "captures": "hole", "zero_phonon_line_eV": 4.03, "relaxation_energy_eV": 0.81, "mean_phonon_energy_meV": 79, "huang_rhys_factor": 10.2, "classical_barrier_to_nonradiative_capture_eV": 3.22, "emission_peak_if_radiative_eV": 3.22, "emission_width_at_300_K_eV": 0.62}}, "ground_state": {"method": "r²SCAN", "program": "our DFT code", "energy_above_hull_meV_per_atom": 0, "magnetic_order": "none"}, "notes_on_the_results": {"notes": ["Aligned by the mean electrostatic potential, HSE06's valence-band top lies 0.74 eV below r²SCAN's, and its conduction-band bottom 0.31 eV above r²SCAN's, whose gap is 3.72 eV with the supercell's settings. These values leave out spin–orbit coupling, which narrows the ground state's gap by 0.02 eV. Unless it is said below, a deep level stays put while those edges move, so its depth changes by that edge's shift.", "The formation energies and levels are from single points in our DFT code with r²SCAN, at the same k-point, on the structures that VASP relaxed: the perfect cell's and the defect's at charges of +1, 0 and −1, and also as the trapped electron distorts it. The elements' energies are our DFT code's too, as the chemical potentials are. The structures, the spins, the orbitals that decide which states count and the relaxation that follows a capture are VASP's. So are r²SCAN's own gap and band edges above, and the energy by which the perfect crystal traps a carrier, which therefore compares only roughly with the energies here.", "At the level (+1/0) the electron is localised on a single Nb (one with 6 O neighbours). Its energy is taken from the orbital that it fills, in the distorted cell with that orbital empty, since r²SCAN would spread it out, and moves with the conduction-band bottom from r²SCAN to HSE06. It isn't clear whether one of its orbitals shifts with a band edge from r²SCAN to HSE06, which leaves its acceptor level unsettled.", "At a charge of +1, it has 6 O at 1.80 to 2.15 Å, where Nb had 6 O at 1.84 to 2.26 Å. At a charge of 0 the defect has the localised electron. 70% of its orbital is on one Nb. The Nb's 6 bonds to O, of 1.96 to 2.07 Å, change by between −0.01 and +0.11 Å.", "At a charge of 0 the defect can capture a hole from the valence-band top, which frees 4.03 eV. The atoms then move, by 1.7 amu^½ Å in mass-weighted distance, and give 0.81 eV to phonons, so the emission peaks at 3.22 eV. Of that relaxation, 0.28 eV is the correction for the cell's size, mostly for the ions' polarisation beyond it. The motion and its forces are only those within the cell. By the forces that set off that motion, the phonons' mean energy is 79 meV, and so the Huang–Rhys factor is 10. That makes the band 0.59 eV wide at half its height in the cold, and 0.62 eV at 300 K. The two states' parabolas cross 3.2 eV up, which is the classical barrier to capture without light. Any error in HSE06's gap passes into these energies. Stiff modes rule the phonons' mean energy, so the Huang–Rhys factor is a lower bound. This isn't the light of a transition within W's own d or f shells, which wasn't calculated. The hole is taken from its band's edge, though by this method it first traps itself in this crystal, by 0.61 eV, which would lower the zero-phonon line by as much. In our tests in GaN, this method's emission peaks were 0.15 to 0.9 eV too low.", "Where W has a partly filled d or f shell, its levels are less sure, since r²SCAN misplaces such a shell. At a charge of −1 the extra electrons spread widely from each of the search's usual starting structures that settled in PBEsol, whose conduction band lies too low. A DX centre isn't ruled out.", "By this method an electron also traps itself in the perfect crystal, by 0.57 eV, so no more than the rest of its depth binds it to the defect.", "These numbers aren't settled, and are only for information. With the Fermi level at the valence-band top, the formation energy came out at 5.94 eV at a charge of −1.", "O₂ is taken as no richer than at 1000 K and 1 bar, and all else is at 0 K. With the Fermi level less than 3.27 eV above the valence-band top its energy is below zero, so it would form until it had pushed the Fermi level back."]}, "run_times": {"this_property": ["Our DFT code, r²SCAN single point (29 atoms, 32 k-points): 14 s on 4 vCPUs (AMD EPYC).", "Our DFT code, HSE06 single point with band energies (29 atoms, 16 k-points, bands at 5 k-points): 3.0 min on 16 vCPUs (AMD EPYC).", "Our DFT code, r²SCAN single point with band energies (29 atoms, 50 k-points, bands at 4 k-points): 18 s on 4 vCPUs (AMD EPYC).", "Our DFT code, r²SCAN DFPT Γ-point phonons, permittivity and Born charges with their ground state (29 atoms, 32 k-points, further k-points of its own for the field's response): 1.8 min on 16 vCPUs (AMD EPYC).", "pydefect, finite-size charge corrections, 20 runs: 2 to 4 s each on 4 vCPUs (AMD EPYC), summing to 62 s.", "Our DFT code, r²SCAN single point, 5 runs (87 atoms, 1 k-point): from 74 s (charged cell) to 2.5 min (spin-polarised) on 4 vCPUs (Intel Xeon), summing to 8.3 min.", "Our DFT code, r²SCAN single point with band energies (29 atoms, 50 k-points, bands at 13 k-points): 47 s on 4 vCPUs (Intel Xeon).", "Its runs, timed or not, include those on the perfect crystal, and any on an element, but not those behind its hull of competing phases."]}}